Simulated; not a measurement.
{"material": "amorphous Tm₀.₉La₀.₁O₁.₅ on Ga₂AsSb", "family": "amorphous insulators on silicon, germanium and other cubic channels", "design": {"channel": "Ga2AsSb", "host": "Tm", "guest": "La", "share": 0.1, "nitrogen": 0}, "what": "band alignment of amorphous Tm₀.₉La₀.₁O₁.₅ and Ga₂AsSb(001), as the mean of 10 stacks", "method": "A stack is periodic, with two abrupt interfaces on Ga₂AsSb(001), and has no native oxide, interlayer, hydrogen or fixed charge. Both of the channel's faces end in Ga. The insulator has just enough extra anions to take the electrons of the faces' cut bonds. The channel is an unstrained, ordered cell of eight atoms, and not a random alloy. The insulator was melted and quenched between the faces by the learned potential PET-MAD, with every mass set to 25 u, under restraints that keep the channel whole, its back bonds free of anions, the anions apart and the film unpolarised. Then r²SCAN relaxed it for up to about eight steps at one k-point, with the channel's inner planes held, and lined up the two sides by the potentials at their atoms. The insulator's edges are medians over 6 cells of the glass alone, which PET-MAD quenched and r²SCAN relaxed. They are from PBE0 with 1/ε∞ of exact exchange, in one snapshot of PET-MAD's zero-point and 300 K vibrations. The channel's edges are HSE06's at r²SCAN's lattice, with the valence edge raised as spin–orbit coupling raises r²SCAN's. The code is our DFT code, but for the channel's lattice and spin–orbit shift and the glass's ε∞, which are VASP's. The optical permittivity is from r²SCAN in VASP.", "check_against_measurements": {"summary": "This method failed its check, against internal photoemission from one group on 12 channels and photoemission from seven groups on silicon. Between channels, a change in the insulator's conduction edge over the channel's valence edge was 0.68 eV off (root mean square), where 0.5 was allowed and predicting no change gives 0.70. A change of insulator was 0.69 eV off for electrons, against 0.64, and 0.87 for holes, against 0.92. Without silica, both were about twice as far off as predicting no change. Against internal photoemission, the conduction edges of insulators other than silica lay 0.5 eV too low on silicon, on average, and 0.5 eV too high on germanium. Barriers for holes were 0.7 eV too high on average, and Al₂O₃'s and HfO₂'s on silicon 0.9 to 2.3 eV too high. Nine of the alloy channels weren't compared, SiGe among them. The channel's gap, which the barrier for electrons subtracts, is unchecked, as are the density, the permittivity and the bonds.", "properties": {}}, "known_limit": "Where our DFT code holds a lanthanide's 4f shell in the core, it uses pslibrary's PAW files with an added f projector. That projector was set by agreement with VASP, so a repeat in VASP isn't wholly independent.", "caveats": ["The potential feels no long-range field, and it sets where the ions near the interface end up, and so the interface's dipole. Melting eight pairs again in r²SCAN moved their mean barriers by up to 0.7 eV, and the standard errors leave that out.", "A stack has a gap if r²SCAN gives it over 0.3 eV at its one k-point. The others are averaged in, and the mean is unsound if they are the majority.", "The learned potential treated Tm as Lu. DFT has Tm with its 4f shell in the core, so the edges leave out any 4f levels.", "By our own rule, a cell is partly crystallised if its cations' strongest Bragg peak is over half a perfect crystal's. Glassy ones have 0.15 to 0.4 of it, and some lie between.", "The hybrid's gaps of these glasses can miss those of real films by about 2 eV either way. Silica's is 9.9 eV against a measured 8.9 (Afanas'ev and Stesmans, 2000)."], "percent_of_stacks_with_a_gap": 100.0, "channel_gap_ev": 0.405, "values": {"electron_barrier_ev": 2.437, "hole_barrier_ev": 2.782, "insulator_gap_ev": 5.623, "density_g_cm3": 8.716, "optical_permittivity": 3.818}, "standard_errors_of_sampling": {"electron_barrier_ev": 0.065, "hole_barrier_ev": 0.075, "insulator_gap_ev": 0.038, "density_g_cm3": 0.046, "optical_permittivity": 0.027}, "standard_deviation_between_stacks_ev": 0.193, "with_the_glass_edges_from": {"r2scan": {"electron_barrier_ev": 1.83, "hole_barrier_ev": 1.75}, "hse06": {"electron_barrier_ev": 2.166, "hole_barrier_ev": 2.42}, "dielectric_dependent_pbe0_at_rest": {"electron_barrier_ev": 2.554, "hole_barrier_ev": 2.875}}, "partly_crystallised_but_counted_with_the_rest": {"stacks": "0 of 10", "cells_of_the_glass": "0 of 6"}, "definitions": "The barrier for holes is the channel's valence edge less the insulator's, and that for electrons is the insulator's conduction edge less the channel's. By our own rule, the glass's valence edge passes over one filled level for every 20 anions, which in oxides usually puts it 0.2 to 0.7 eV under the highest, and with nitrogen can put it further. Its conduction edge passes over up to as many empty levels that are spread over fewer than ten atoms.", "run_times": ["r²SCAN and HSE06 on the channel's crystal in our DFT code (8 atoms): 91 s on 16 vCPUs (AMD EPYC).", "melt, quench and vibrations of the glass with PET-MAD, 6 runs (100 atoms): 745 to 1,384 s each on 4 vCPUs (AMD EPYC, Intel Xeon).", "r²SCAN relaxation of the glass in our DFT code, 6 runs (100 atoms): 175 to 673 s each on 16 vCPUs (AMD EPYC, Intel Xeon).", "levels of the glass in our DFT code, once with HSE06 and twice with dielectric-dependent PBE0, 6 runs (100 atoms): 272 to 358 s each on 16 vCPUs (AMD EPYC, Intel Xeon).", "melt and quench of the insulator on the channel with PET-MAD, 10 runs (235 atoms): 714 to 1,458 s each on 16 vCPUs (AMD EPYC, Intel Xeon).", "r²SCAN relaxation of the stack in our DFT code, 10 runs (235 atoms): 340 to 862 s each on 16 vCPUs (AMD EPYC, Intel Xeon)."]}